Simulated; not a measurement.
{"formula": "BaPd2In", "space_group": "Pmmn", "property": "Bader charges", "method": {"name": "r²SCAN, with Bader's analysis of the density", "program": "our DFT code", "known_error": "In our tests on over 100 crystals, our DFT code's and VASP's mean charges of an element differed by 0.01 e in the median, and by about 0.3 e at most, in perchlorates, where our DFT code's match a calculation with all the electrons."}, "notes": ["A Bader charge is not an oxidation state: in a salt it's usually smaller, and in an alloy it also counts how the atoms share the space.", "Our own script averages the atoms' charges, and gives any maximum of the density on a bond between two like atoms of a non-metal or metalloid to those atoms.", "Electrons between the atoms, as in an electride, count as an atom's unless the density has a maximum there."], "values": {"mean_charges_e": {"Ba": 1.28, "Pd": -0.76, "In": 0.23}, "mean_basin_volumes_Å3": {"Ba": 29.1, "Pd": 25.0, "In": 24.5}}, "structure": {"origin_choice": 2, "cell": {"a": 4.639, "b": 7.288, "c": 6.129}, "sites": [["Ba", "2a", 0.25, 0.25, 0.1472], ["Pd", "4e", 0.25, 0.0561, 0.6216], ["In", "2b", 0.25, 0.75, 0.3587]], "relaxed_in": "r²SCAN", "starting_structure": "a calculated one from the Open Quantum Materials Database"}, "ground_state": {"method": "r²SCAN", "program": "our DFT code", "energy_above_hull_meV_per_atom": 0, "magnetic_order": "none"}, "run_times": {"this_property": ["Our DFT code, r²SCAN single point with Bader charges (8 atoms, 420 k-points): 18 s on 4 vCPUs (AMD EPYC)."]}}